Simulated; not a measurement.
{"formula": "NaBrO3", "space_group": "P2_13", "property": "second-order optical susceptibility", "method": {"name": "r²SCAN perturbation theory to third order, for the electrons at low frequency with the ions held", "program": "The DFT code, with our own scripts for the figures over directions", "known_error": "In our tests on 17 crystals with gaps over 1.5 eV in r²SCAN, a main entry was typically 15% from the one measured with infrared light and at worst 3 times it, in NaNO₂, and small entries were far rougher."}, "notes": ["The response has local fields but no excitons, and keeps r²SCAN's own gap, which is about 5.2 eV on its k-mesh, though a mesh can miss the band edges.", "d is half of χ⁽²⁾, in Voigt's notation with x, y and z along a, b and c. Symmetry, and Kleinman's at low frequency, gives the entries that aren't listed, and all change sign in the inverted crystal.", "A powder's d is Kurtz and Perry's root mean square over orientations, which ignores phase matching. The largest d is a size, without its sign.", "Miller's ratio is the powder's d over the cube of the mean linear susceptibility.", "A direction in square brackets is a lattice vector's.", "The remaining notes are on the crystal's structure and ground state.", "The gap in r²SCAN is typically 20 to 30% too narrow, by our tests."], "values": {"powder_d_pm_per_V": 0.36, "largest_d_with_pump_and_harmonic_polarised_alike_pm_per_V": 0.49, "light_polarised_for_that_d": "along [111]", "d_pm_per_V": {"d14": 0.43}, "refractive_index": 1.634, "miller_ratio_pm_per_V": 0.077}, "measured": ["Measured: refractive index 1.616 (cubic, single crystal, at 589 nm).", "Measured: refractive index 1.6168 (cubic, at 589 nm).", "Measured: refractive index 1.611 (cubic, at 694.3 nm)."], "structure": {"cell": {"a": 6.671}, "sites": [["Na", "4a", 0.0774, 0.0774, 0.0774], ["Br", "4a", 0.4039, 0.4039, 0.4039], ["O", "12b", 0.0058, 0.2147, 0.4017]], "relaxed_in": "r²SCAN", "starting_structure": "a measured one from the Crystallography Open Database"}, "ground_state": {"method": "r²SCAN", "program": "dft", "energy_above_hull_meV_per_atom": 127, "magnetic_order": "none"}, "run_times": {"this_property": ["r²SCAN DFPT Raman tensors and χ⁽²⁾ with their ground state (20 atoms, 3×3×3 k-mesh, further k-points of its own for the field's response): 46 s on 16 vCPUs (Intel Xeon)."]}}